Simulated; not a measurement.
{"formula": "MnC12N4H8Se2Cl2", "space_group": "P-1", "property": "effective masses", "method": {"name": "r²SCAN+rVV10 without spin–orbit coupling or phonons, as the bare bands' conductivity masses, averaged over each edge's carriers at 300 K", "program": "The DFT code and BoltzTraP2 26.3.1", "known_error": "We have no test on magnets or on bands as narrow as its electrons' and holes', whose masses depend strongly on the functional, and whose real carriers often hop as small polarons."}, "notes": ["A carrier's mass is the harmonic mean over directions.", "The distance to the next band is the least at one k-point, among the states within 0.1 eV of the edge.", "The moments are held in their order, which a real crystal may have lost at 300 K. Another order, even of nearly the same energy, can halve or double a heavy mass.", "Values are capped at 50 mₑ. A heavier mass is only rough, and the interpolation's noise can make it far too light.", "The remaining notes are on the crystal's structure and ground state.", "Without a U, the gap in r²SCAN+rVV10 of a compound with moments on an open d shell can be several times too narrow.", "r²SCAN+rVV10 can choose the wrong magnetic order, or give one to a crystal that really has none."], "caution": "Some of these results are doubtful; see the notes after them.", "structure": {"cell": {"a": 3.693, "b": 9.228, "c": 10.59, "alpha": 79.65, "beta": 82.22, "gamma": 82.74}, "sites": [["Mn", "1a", 0, 0, 0], ["C", "2i", 0.0635, 0.5066, 0.6842], ["C", "2i", 0.0593, 0.3545, 0.1363], ["C", "2i", 0.0739, 0.4803, 0.1858], ["C", "2i", 0.0934, 0.7675, 0.7821], ["C", "2i", 0.2078, 0.6217, 0.6015], ["C", "2i", 0.2217, 0.7556, 0.6482], ["N", "2i", 0.1335, 0.8967, 0.8161], ["N", "2i", 0.3535, 0.8744, 0.5759], ["H", "2i", 0.0519, 0.4023, 0.652], ["H", "2i", 0.1672, 0.3452, 0.0377], ["H", "2i", 0.195, 0.5737, 0.1255], ["H", "2i", 0.3136, 0.6145, 0.502], ["Se", "2i", 0.3326, 0.0133, 0.6742], ["Cl", "2i", 0.4911, 0.1687, 0.8959]], "relaxed_in": "r²SCAN+rVV10", "starting_structure": "a measured one from the Crystallography Open Database"}, "values": {"electron_mass_mₑ": 8.7, "electron_masses_by_direction_mₑ": {"at 21° from [1−11]": 7.0, "at 37° from [11−1]": 7.7, "at 6° from [1−1−1]": 14}, "electron_density_of_states_mass_mₑ": 7.2, "effective_density_of_conduction_states_at_300_K_per_cm3": 4.8e+20, "distance_to_the_next_conduction_band_of_its_spin_eV": 0.02, "hole_mass_mₑ": 7.5, "hole_masses_by_direction_mₑ": {"along a": 2.5, "at 4° from the normal to the ac plane": "over 50", "at 5° from the normal to the ab plane": "over 50"}, "hole_density_of_states_mass_mₑ": 12, "effective_density_of_valence_states_at_300_K_per_cm3": 1e+21, "distance_to_the_next_valence_band_of_its_spin_eV": 0.06}, "ground_state": {"method": "r²SCAN+rVV10", "program": "dft", "energy_above_hull_meV_per_atom": 302, "magnetic_order": "antiferromagnetic"}, "notes_on_the_results": {"notes": ["Holes: 2.53 mₑ along a, 630 at 4° from the normal to the ac plane and 1400 at 5° from the normal to the ab plane, with a harmonic mean of 7.54. Their density-of-states mass, with all bands and valleys, is 11.9 mₑ. At the edge's own wavevector, the next band of its spin lies 0.15 eV lower. Among the states within 0.1 eV of the edge, that vertical distance falls to about 0.06 eV.", "The gap of these bands, 1.49 eV, is well under HSE06's, 2.71, so their edges may be other states than the real ones, or have other shapes.", "The magnetic cell is twice as large as the crystal's primitive cell. That folds the bands, so the next band can be the same one, brought from another wavevector."]}, "run_times": {"this_property": ["r²SCAN+rVV10 single point with band energies, 6 runs (58 atoms, 60 k-points, spin-polarised): from 56 s (bands at 2 k-points) to 4.1 min (bands at 266 k-points) on 16 vCPUs, summing to 15 min.", "BoltzTraP2, band interpolation and Boltzmann transport (58 atoms, 12 bands, 557 irreducible k-points): 5 s on 4 vCPUs (AMD EPYC).", "Together these used 4.1 vCPU-hours."]}}